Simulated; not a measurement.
{"formula": "Li2PuAsN", "space_group": "I4/mcm", "property": "effective masses", "method": {"name": "r²SCAN without spin–orbit coupling or phonons, as the bare bands' conductivity masses, averaged over each edge's carriers at 300 K", "program": "The DFT code and BoltzTraP2 26.3.1", "known_error": "We have no test on magnets or on f bands, whose masses depend strongly on the functional."}, "notes": ["A carrier's mass is the harmonic mean over directions.", "The distance to the next band is the least at one k-point, among the states within 0.1 eV of the edge.", "The masses are averaged over magnetic domains.", "The moments are held in their order, which a real crystal may have lost at 300 K. Another order, even of nearly the same energy, can halve or double a heavy mass.", "In reality an actinide's 5f bands are much changed by spin–orbit coupling and by correlation, which are left out, so the figures for any edge that is made of them are only a rough guide.", "The remaining notes are on the crystal's structure and ground state.", "A partly filled 5f shell has several states in r²SCAN, and a calculation can end in one that is up to 0.1 eV per atom above the lowest, with another gap and another ranking of the magnetic orders.", "r²SCAN puts the filled 5f levels of plutonium too high and the empty ones too low, so the real gap may be much wider than r²SCAN's.", "The ground state's two gaps alone don't show whether spin–orbit coupling has inverted the bands.", "With spin–orbit coupling a gap in r²SCAN is usually too narrow, unless the bands are inverted, so it needn't be nearer the real one than the gap without.", "r²SCAN can choose the wrong magnetic order, or give one to a crystal that really has none."], "caution": "Some of these results are doubtful; see the notes after them.", "values": {"electron_mass_mₑ": 0.43, "electron_masses_by_direction_mₑ": {"in the ab plane": 0.29, "along c": 12}, "electron_density_of_states_mass_mₑ": 1.3, "effective_density_of_conduction_states_at_300_K_per_cm3": 3.6e+19, "distance_to_the_next_conduction_band_of_its_spin_eV": 0.25, "hole_mass_mₑ": 0.69, "hole_masses_by_direction_mₑ": {"in the ab plane": 0.49, "along c": 3.2}, "hole_density_of_states_mass_mₑ": 1.9, "effective_density_of_valence_states_at_300_K_per_cm3": 6.6e+19, "distance_to_the_next_valence_band_of_its_spin_eV": 0.03}, "structure": {"cell": {"a": 5.968, "c": 8.782}, "sites": [["Li", "8h", 0.1752, 0.6752, 0], ["Pu", "4a", 0, 0, 0.25], ["As", "4b", 0, 0.5, 0.25], ["N", "4c", 0, 0, 0]], "relaxed_in": "r²SCAN", "starting_structure": "a calculated one from the Alexandria database"}, "ground_state": {"method": "r²SCAN", "program": "dft", "energy_above_hull_meV_per_atom": 34, "magnetic_order": "antiferromagnetic"}, "notes_on_the_results": {"notes": ["Spin–orbit coupling, which is left out, takes much of r²SCAN's gap, so the real masses may be far from these, and even several times lighter.", "The gap of these bands, 0.38 eV, is well under HSE06's, 0.73, so a light band's mass is probably too light.", "The magnetic cell is twice as large as the crystal's primitive cell. That folds the bands, so the next band can be the same one, brought from another wavevector.", "The remaining notes are on the crystal's structure and ground state.", "The ground state's moments on plutonium are the spins alone, without the orbital moments that spin–orbit coupling brings. The real moments on plutonium, and their order, may be quite different, or they may vanish.", "In its magnetic order, a distortion strains the crystal by up to 0.8% and shifts atoms by up to 0.01 Å, which is averaged out in the structure that is given."]}, "run_times": {"this_property": ["r²SCAN single point with band energies, 7 runs (20 atoms, 144 k-points, spin-polarised): from 38 s (bands at 2 k-points) to 2.5 min (bands at 320 k-points) on 16 vCPUs, summing to 13 min.", "BoltzTraP2, band interpolation and Boltzmann transport (20 atoms, 20 bands, 751 irreducible k-points): 22 s on 4 vCPUs (AMD EPYC).", "Together these used 3.5 vCPU-hours."]}}